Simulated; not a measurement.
{"formula": "C10H14AgNO6S", "space_group": "P2_1", "property": "effective masses", "method": {"name": "r²SCAN+rVV10 without spin–orbit coupling or phonons, as the bare bands' conductivity masses, averaged over each edge's carriers at 300 K", "program": "The DFT code and BoltzTraP2 26.3.1", "known_error": "We have no test on crystals of molecules or on bands as narrow as its electrons', whose masses depend strongly on the functional, and whose real carriers often hop as small polarons."}, "notes": ["A carrier's mass is the harmonic mean over directions.", "The distance to the next band is the least at one k-point, among the states within 0.1 eV of the edge.", "A density-of-states mass gives the effective density of states at 300 K, and can lie under the conductivity mass where a band isn't parabolic.", "Values are capped at 50 mₑ. A heavier mass is only rough, and the interpolation's noise can make it far too light.", "The remaining notes are on the crystal's structure and ground state.", "r²SCAN+rVV10 puts Cu's and Ag's filled d levels too high, so such a compound's gap is typically 0.6 to 1.1 eV too narrow, and can close."], "caution": "The crystal's structure or ground state is in some doubt; see the notes after the results.", "values": {"electron_mass_mₑ": 15, "electron_masses_by_direction_mₑ": {"along b": 8.9, "along [101]": 11, "along [10−1]": "over 50"}, "electron_density_of_states_mass_mₑ": 9.3, "effective_density_of_conduction_states_at_300_K_per_cm3": 7.1e+20, "conduction_bottom_at": "Γ", "distance_to_the_next_conduction_band_eV": 0.0, "hole_mass_mₑ": 1.9, "hole_masses_by_direction_mₑ": {"along [101]": 0.72, "along b": 5.6, "along [10−1]": "over 50"}, "hole_density_of_states_mass_mₑ": 4.2, "effective_density_of_valence_states_at_300_K_per_cm3": 2.1e+20, "valence_top_at": "Γ", "distance_to_the_next_valence_band_eV": 0.0}, "structure": {"cell": {"a": 9.161, "b": 8.489, "c": 8.978, "beta": 118.56}, "sites": [["Ag", "2a", 0.2553, -0.0189, 0.2595], ["C", "2a", 0.0606, 0.6267, 0.0716], ["C", "2a", 0.0899, 0.5415, 0.2146], ["C", "2a", 0.1876, 0.6384, 0.0248], ["C", "2a", 0.2392, 0.4573, 0.3059], ["C", "2a", 0.2653, 0.3646, 0.4474], ["C", "2a", 0.3332, 0.5571, 0.1109], ["C", "2a", 0.3626, 0.4592, 0.2503], ["C", "2a", 0.4064, 0.2759, 0.5313], ["C", "2a", 0.4726, 0.7739, 0.5235], ["C", "2a", 0.4958, 0.8615, 0.6628], ["O", "2a", 0.0497, 0.9661, 0.3248], ["O", "2a", 0.2574, 0.6922, 0.6562], ["O", "2a", 0.2356, 0.9775, 0.6736], ["O", "2a", 0.2415, 0.2712, 0.8168], ["O", "2a", 0.4335, 1.0175, 0.1589], ["O", "2a", 0.4357, 0.831, 0.9187], ["N", "2a", 0.0925, 0.1928, 1.0324], ["H", "2a", -0.0036, 0.535, 0.2559], ["H", "2a", 0.0895, 0.284, 0.1035], ["H", "2a", 0.0944, 0.9648, 0.4476], ["H", "2a", 0.0482, 0.3984, 0.7248], ["H", "2a", 0.1628, 0.2159, 0.9749], ["H", "2a", 0.1713, 0.3644, 0.4882], ["H", "2a", 0.1656, 0.7078, 0.9145], ["H", "2a", 0.2467, 0.1689, 0.77], ["H", "2a", 0.4282, 0.9463, 0.0705], ["H", "2a", 0.3659, 0.6967, 0.4635], ["H", "2a", 0.3517, 0.2888, 0.9122], ["H", "2a", 0.4255, 0.2058, 0.6397], ["H", "2a", 0.4257, 0.568, 0.0693], ["H", "2a", 0.5504, 1.0389, 0.2347], ["S", "2a", 0.3445, 0.8376, 0.7323]], "relaxed_in": "r²SCAN+rVV10", "starting_structure": "a measured one from the Crystallography Open Database"}, "ground_state": {"method": "r²SCAN+rVV10", "program": "dft", "energy_above_hull_meV_per_atom": 179, "magnetic_order": "none"}, "notes_on_the_results": {"notes": ["Electrons, whose edge lies at Γ: 8.92 mₑ along b, 11.3 along [101] and 230 along [10−1], with a harmonic mean of 14.6. Their density-of-states mass, with all bands and valleys, is 9.26 mₑ. At the edge's own wavevector, the next band lies 0.15 eV higher. Among the states within 0.1 eV of the edge, that vertical distance falls to zero.", "Holes, whose edge lies at Γ: 0.72 mₑ along [101], 5.57 along b and 200 along [10−1], with a harmonic mean of 1.91. Their density-of-states mass, with all bands and valleys, is 4.18 mₑ. At the edge's own wavevector, the next band lies 0.20 eV lower. Among the states within 0.1 eV of the edge, that vertical distance falls to zero.", "The remaining notes are on the crystal's structure and ground state.", "The crystal's relaxation moved far from the starting structure.", "Its volume ends 10% smaller and its cell's c ends 6% shorter than in the measured structure from which it began. The calculation leaves out thermal and zero-point expansion."]}, "run_times": {"this_property": ["r²SCAN+rVV10 single point with band energies, 5 runs (66 atoms, 16 k-points): from 51 s (bands at 32 k-points) to 4.0 min (bands at 320 k-points) on 16 vCPUs (Intel Xeon), summing to 13 min.", "BoltzTraP2, band interpolation and Boltzmann transport (66 atoms, 4 bands, 478 irreducible k-points): 3 s on 4 vCPUs (Intel Xeon).", "Together these used 3.6 vCPU-hours."]}}